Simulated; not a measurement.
{"formula": "SnP2Se3S3", "space_group": "R3", "property": "Seebeck coefficient against doping and temperature", "of": {"carriers": "holes"}, "method": {"name": "Boltzmann equation at a constant relaxation time, on HSE06's bands with spin–orbit coupling, as our own script fitted them to its levels and r²SCAN's", "program": "The DFT code and BoltzTraP2 26.3.1", "known_error": "In our only tests with gaps over 1 eV in r²SCAN, on three oxides and TiCoSb, whose gaps reach 2.2 eV, it fell short of all 14 measured coefficients, typically by a third."}, "notes": ["BoltzTraP2 interpolated the bands from 225 k-points that symmetry leaves distinct, and misses further points near the edges by about 1 meV.", "Each mass is that of one parabolic band with as many holes and the same conductivity or Seebeck coefficient.", "While one sign of carrier conducts, the coefficient depends on how the relaxation time changes with energy, and not on its length. The second set of values has scattering in proportion to the density of states, which in doped crystals missed measurements by more, nearly always falling short, and sometimes had the wrong sign.", "The highest power factor is sought among the dopings of 10¹⁷ to 10²¹ per cm³ that give the coefficient the carriers' own sign, and leave the Fermi level within 0.5 eV of the gap.", "Doping only moves the Fermi level in the static crystal's bands, which is crude at 10²¹ per cm³. Phonon drag and polarons are left out, and whether the crystal can be so doped or so heated isn't calculated."], "caution": "Some of these results are doubtful; see the notes after them.", "values": {"net_doping_per_cm3": [1e+18, 1e+19, 1e+20, 1e+21], "seebeck_coefficient_microvolt_per_K": {"300 K": [625, 427, 231, 61], "600 K": [693, 495, 297, 108], "900 K": [729, 532, 334, 138]}, "seebeck_coefficient_with_scattering_by_density_of_states_microvolt_per_K": {"300 K": [587, 389, 197, 26], "600 K": [656, 457, 260, 70], "900 K": [693, 504, 306, 118]}, "seebeck_coefficient_by_axis_microvolt_per_K": {"a": {"300 K": [625, 427, 231, 60], "600 K": [692, 494, 296, 107], "900 K": [728, 531, 333, 138]}, "c": {"300 K": [634, 436, 243, 114], "600 K": [747, 549, 353, 175], "900 K": [779, 587, 390, 192]}}, "conductivity_over_relaxation_time_1e18_per_ohm_m_s": {"300 K": [0.035, 0.35, 3.5, 26], "600 K": [0.027, 0.27, 2.6, 21], "900 K": [0.02, 0.2, 2.0, 16]}, "conductivity_over_relaxation_time_by_axis_1e18_per_ohm_m_s": {"a": {"300 K": [0.053, 0.53, 5.1, 39], "600 K": [0.04, 0.4, 3.9, 31], "900 K": [0.03, 0.3, 2.9, 24]}, "c": {"300 K": [0.00096, 0.0096, 0.094, 0.89], "600 K": [0.00095, 0.0095, 0.095, 0.99], "900 K": [0.00093, 0.0092, 0.092, 0.91]}}, "undoped_seebeck_coefficient_microvolt_per_K": {"900 K": -212}, "undoped_seebeck_coefficient_with_scattering_by_density_of_states_microvolt_per_K": {"900 K": -768}, "undoped_seebeck_coefficient_by_axis_microvolt_per_K": {"a": {"900 K": -155}, "c": {"900 K": -826}}, "undoped_conductivity_over_relaxation_time_1e18_per_ohm_m_s": {"900 K": 0.00083}, "undoped_conductivity_over_relaxation_time_by_axis_1e18_per_ohm_m_s": {"a": {"900 K": 0.0011}, "c": {"900 K": 0.00021}}, "undoped_carriers_of_each_sign_per_cm3": {"900 K": 1.5e+16}, "fermi_level_below_the_valence_band_top_eV": {"300 K": [-0.13, -0.07, 0.0, 0.11], "600 K": [-0.31, -0.19, -0.07, 0.08], "900 K": [-0.52, -0.34, -0.16, 0.05]}, "conductivity_mass_in_electron_masses": {"300 K": [0.79, 0.8, 0.81, 1.1], "600 K": [1.0, 1.0, 1.1, 1.4], "900 K": [1.4, 1.4, 1.4, 1.8]}, "seebeck_mass_in_electron_masses": {"300 K": [2.8, 2.8, 2.7, 2.1], "600 K": [2.3, 2.3, 2.3, 2.0], "900 K": [2.1, 2.1, 2.1, 1.8]}, "highest_power_factor_over_relaxation_time_1e10_W_per_m_K2_s": {"300 K": 20, "600 K": 32, "900 K": 35}, "doping_at_that_power_factor_per_cm3": {"300 K": 2e+20, "600 K": 4e+20, "900 K": 5e+20}, "seebeck_coefficient_at_that_power_factor_microvolt_per_K": {"300 K": 168, "600 K": 184, "900 K": 193}, "gap_of_these_bands_eV": 1.51}, "structure": {"cell": {"a": 6.201, "c": 19.851}, "sites": [["Sn", "3a", 0, 0, 0], ["P", "3a", 0, 0, 0.2784], ["P", "3a", 0, 0, 0.3908], ["Se", "9b", 0.002, 0.3275, 0.7542], ["S", "9b", 0.0284, 0.6873, 0.917]], "relaxed_in": "r²SCAN+rVV10", "starting_structure": "a calculated one, made by putting other elements into a structure from the Materials Project or the Crystallography Open Database and relaxing it with the learned potential PET-OMat"}, "ground_state": {"method": "r²SCAN+rVV10", "program": "dft", "energy_above_hull_meV_per_atom": 8, "magnetic_order": "none"}, "notes_on_the_results": {"notes": ["The bands are r²SCAN's, corrected by a fit to HSE06's own levels at 37 k-points. Near the edges the fit misses a point that is left out of it by about 3 meV, on average.", "The bands have a gap of 1.51 eV, against a gap of 1.04 eV in r²SCAN with spin–orbit coupling.", "Within 0.3 eV of their top, the valence bands have maxima at the zone-boundary point k = (0, 0, 1.5) (one valley), at a point near k = (0.32, 0.33, 0.4) (2 valleys, in one spin–orbit branch), at a point near k = (0.32, 0.33, 0.65) (2 valleys, in one spin–orbit branch, 0.02 eV lower) and at the zone-boundary point k = (0, 0, 1.5) (one valley, 0.25 eV lower). Here k is in the reciprocal axes of the conventional cell. Valleys with a barrier of under 15 meV between them count as one. Where the coupling parts the spins, a valley that is named for a point may lie beside it.", "The undoped values hang on the gap, and the coefficient above all on the assumption that electrons and holes have the same relaxation time. At 900 K they hold only for a perfect crystal, since a real one's defects can outnumber so few carriers. At 900 K the coefficient can be tens of μV/K off, since the sums count no state over 18 kT from the Fermi level. At 300 and 600 K the gap is too wide for the sums to give them.", "The values without an axis are for grains of all orientations side by side. It can conduct under 5% as well along c as it does at best, so the coefficient there is of little use.", "The remaining notes are on the crystal's structure and ground state.", "At its size, the gap in r²SCAN+rVV10 is typically 20 to 40% too narrow, by our tests, and can be under half the real one."]}, "run_times": {"this_property": ["r²SCAN single point, 2 runs (9 atoms): 9 s (50 k-points) and 16 s (196 k-points) on 4 vCPUs (AMD EPYC).", "r²SCAN single point with band energies, 3 runs (9 atoms, 50 k-points): from 10 s (bands at 15 k-points) to 20 s (bands at 64 k-points) on 4 vCPUs (AMD EPYC), summing to 42 s.", "r²SCAN+SOC single point with band energies, 4 runs (9 atoms, 50 k-points): from 12 s (bands at 5 k-points) to 61 s (bands at 128 k-points) on 16 vCPUs (AMD EPYC), summing to 2.1 min.", "Gaussian-process model of a hybrid's correction to the bands, 3 runs: 1 to 2 s each on 4 vCPUs (Intel Xeon), summing to 5 s.", "HSE06+SOC single point with band energies, 2 runs (9 atoms, 25 k-points, light settings): 3.5 min (bands at 14 k-points) and 4.5 min (bands at 18 k-points) on 16 vCPUs (AMD EPYC).", "BoltzTraP2, band interpolation and Boltzmann transport (9 atoms, 10 bands, 225 irreducible k-points): 5 s on 4 vCPUs (Intel Xeon).", "BoltzTraP2, band interpolation and search for valleys (9 atoms, 10 bands, 225 irreducible k-points): 3 s on 4 vCPUs (Intel Xeon).", "Together these used 2.8 vCPU-hours."]}}